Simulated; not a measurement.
{"material": "amorphous Hf₀.₈Ti₀.₂O₂ on GaN", "family": "amorphous insulators on GaN and silicon carbide", "design": {"channel": "GaN", "host": "Hf", "guest": "Ti", "share": 0.2, "nitrogen": 0}, "what": "one periodic stack of amorphous Hf₀.₈Ti₀.₂O₂ and GaN(0001), with two interfaces", "formula": "Ga120Hf28Ti7H18N120O79", "method": "Quenched from the melt with the learned potential PET-MAD, and partly relaxed in r²SCAN with the channel's inner planes held. The barriers use this stack's line-up, HSE06 edges for the channel, and dielectric-dependent PBE0 edges for the vibrating glass. The channel is two mirrored halves, whose backs are capped with hydrogen and face each other across a gap.", "check_against_measurements": {"summary": "Barriers for holes were compared with 18 photoemission values from three groups, mostly of simple oxides on GaN. A change of insulator within one group's values was 0.63 eV off, against 1.03 eV for predicting no change, but among the metal oxides alone it was hardly better than predicting no change. Barriers for electrons failed the same check (1.6 eV off, no better than no change), and oxynitrides, the interface's own dipole and the other properties are unchecked.", "properties": {"barrier for holes": {"bar": "missed, with an error in a change of 0.63 eV, where 0.5 was allowed and predicting no change gives 1.03", "least_change_taken_as_resolved": "0.65 eV"}}, "failed": {"barrier for electrons": "an error in a change of 1.63 eV, against a bar of 0.50 and 1.60 for predicting no change"}}, "known_limit": "Against 12 measured cases on GaN and SiC, ten of this method's conduction edges were within about 0.8 eV, as often high as low. MgO's was about 3 eV too low, and that of an oxide of Al and Ti 1.5 eV too high. So a change in the barrier for electrons between insulators was no better than predicting none.", "caveats": ["By our own rule, a cell is partly crystallised if its cations' strongest Bragg peak is over half a perfect crystal's. Glassy ones have 0.15 to 0.4 of it, and some lie between.", "The hybrid's gaps of these glasses can miss those of real films by about 2 eV either way. Silica's is 9.9 eV against a measured 8.9 (Afanas'ev and Stesmans, 2000), and MgO's barriers on GaN are 2.3 eV for holes and 0.1 for electrons, against a measured 1.2 and 2.8 (Supardan and colleagues, 2019)."], "against_photoemission": "This very pair wasn't compared. In the check's HfO₂ on GaN, the barrier for holes is 0.31 eV above the median of 2 series of measurements (whose values span 1.3 eV). This design may miss by another amount.", "quench_ps": 13.8, "partly_crystallised": false, "strongest_bragg_peak_of_the_cations": 0.322, "barriers_ev": {"electrons": 1.429, "holes": 1.01}, "r2scan_gap_at_one_k_point_ev": 2.406, "largest_force_left_ev_angstrom": 0.072, "structure_from_learned_potential": {"lattice_angstrom": [[9.567, 5.524, 0.0], [-9.567, 5.524, 0.0], [0.0, 0.0, 44.009]], "sites_fractional": [["Ga", 0.9951, 0.4891, 0.6376], ["Ga", 0.1701, 0.8295, 0.6333], ["Ga", 0.9965, 0.9893, 0.6353], ["Ga", 0.1699, 0.3293, 0.6349], ["Ga", 0.3303, 0.6634, 0.6408], ["Ga", 0.3324, 0.1602, 0.6377], ["Ga", 0.4985, 0.494, 0.6372], ["Ga", 0.6547, 0.8223, 0.641], ["Ga", 0.5024, 0.9985, 0.6358], ["Ga", 0.6636, 0.3265, 0.6372], ["Ga", 0.8279, 0.6578, 0.6363], ["Ga", 0.8327, 0.1579, 0.636], ["N", 0.1627, 0.6564, 0.6233], ["N", 0.3351, 0.9988, 0.6212], ["N", 0.1647, 0.1584, 0.6222], ["N", 0.3347, 0.5, 0.6235], ["N", 0.4939, 0.8269, 0.6233], ["N", 0.4982, 0.327, 0.6226], ["N", 0.6636, 0.6622, 0.6235], ["N", 0.8256, 0.9868, 0.6237], ["N", 0.6705, 0.1652, 0.6221], ["N", 0.8315, 0.4934, 0.6228], ["N", 0.9968, 0.8235, 0.6221], ["N", 0.0005, 0.3261, 0.6223], ["Ga", 0.1668, 0.6643, 0.5787], ["Ga", 0.3344, 0.001, 0.5776], ["Ga", 0.1669, 0.1656, 0.578], ["Ga", 0.3342, 0.5013, 0.5788], ["Ga", 0.4991, 0.8319, 0.5791], ["Ga", 0.4998, 0.3326, 0.5784], ["Ga", 0.6661, 0.6668, 0.5789], ["Ga", 0.8312, 0.9974, 0.5789], ["Ga", 0.6672, 0.1669, 0.5781], ["Ga", 0.8334, 0.4991, 0.5785], ["Ga", 0.9992, 0.8318, 0.5778], ["Ga", 0.9999, 0.3326, 0.5781], ["N", 0.0, 0.5, 0.564], ["N", 0.1667, 0.8333, 0.564], ["N", 0.0, 0.0, 0.564], ["N", 0.1667, 0.3333, 0.564], ["N", 0.3333, 0.6667, 0.564], ["N", 0.3333, 0.1667, 0.564], ["N", 0.5, 0.5, 0.564], ["N", 0.6667, 0.8333, 0.564], ["N", 0.5, 0.0, 0.564], ["N", 0.6667, 0.3333, 0.564], ["N", 0.8333, 0.6667, 0.564], ["N", 0.8333, 0.1667, 0.564], ["Ga", 0.0, 0.5, 0.5195], ["Ga", 0.1667, 0.8333, 0.5195], ["Ga", 0.0, 0.0, 0.5195], ["Ga", 0.1667, 0.3333, 0.5195], ["Ga", 0.3333, 0.6667, 0.5195], ["Ga", 0.3333, 0.1667, 0.5195], ["Ga", 0.5, 0.5, 0.5195], ["Ga", 0.6667, 0.8333, 0.5195], ["Ga", 0.5, 0.0, 0.5195], ["Ga", 0.6667, 0.3333, 0.5195], ["Ga", 0.8333, 0.6667, 0.5195], ["Ga", 0.8333, 0.1667, 0.5195], ["N", 0.1667, 0.6667, 0.505], ["N", 0.3333, 1.0, 0.505], ["N", 0.1667, 0.1667, 0.505], ["N", 0.3333, 0.5, 0.505], ["N", 0.5, 0.8333, 0.505], ["N", 0.5, 0.3333, 0.505], ["N", 0.6667, 0.6667, 0.505], ["N", 0.8333, 1.0, 0.505], ["N", 0.6667, 0.1667, 0.505], ["N", 0.8333, 0.5, 0.505], ["N", 0.0, 0.8333, 0.505], ["N", 1.0, 0.3333, 0.505], ["Ga", 0.1667, 0.6667, 0.4605], ["Ga", 0.3333, 1.0, 0.4605], ["Ga", 0.1667, 0.1667, 0.4605], ["Ga", 0.3333, 0.5, 0.4605], ["Ga", 0.5, 0.8333, 0.4605], ["Ga", 0.5, 0.3333, 0.4605], ["Ga", 0.6667, 0.6667, 0.4605], ["Ga", 0.8333, 1.0, 0.4605], ["Ga", 0.6667, 0.1667, 0.4605], ["Ga", 0.8333, 0.5, 0.4605], ["Ga", 0.0, 0.8333, 0.4605], ["Ga", 1.0, 0.3333, 0.4605], ["N", 0.0, 0.5, 0.446], ["N", 0.1667, 0.8333, 0.446], ["N", 0.0, 0.0, 0.446], ["N", 0.1667, 0.3333, 0.446], ["N", 0.3333, 0.6667, 0.446], ["N", 0.3333, 0.1667, 0.446], ["N", 0.5, 0.5, 0.446], ["N", 0.6667, 0.8333, 0.446], ["N", 0.5, 0.0, 0.446], ["N", 0.6667, 0.3333, 0.446], ["N", 0.8333, 0.6667, 0.446], ["N", 0.8333, 0.1667, 0.446], ["Ga", 0.0, 0.5, 0.4015], ["Ga", 0.1667, 0.8333, 0.4015], ["Ga", 0.0, 0.0, 0.4015], ["Ga", 0.1667, 0.3333, 0.4015], ["Ga", 0.3333, 0.6667, 0.4015], ["Ga", 0.3333, 0.1667, 0.4015], ["Ga", 0.5, 0.5, 0.4015], ["Ga", 0.6667, 0.8333, 0.4015], ["Ga", 0.5, 0.0, 0.4015], ["Ga", 0.6667, 0.3333, 0.4015], ["Ga", 0.8333, 0.6667, 0.4015], ["Ga", 0.8333, 0.1667, 0.4015], ["N", 0.1667, 0.6667, 0.3869], ["N", 0.3333, 1.0, 0.3869], ["N", 0.1667, 0.1667, 0.3869], ["N", 0.3333, 0.5, 0.3869], ["N", 0.5, 0.8333, 0.3869], ["N", 0.5, 0.3333, 0.3869], ["N", 0.6667, 0.6667, 0.3869], ["N", 0.8333, 1.0, 0.3869], ["N", 0.6667, 0.1667, 0.3869], ["N", 0.8333, 0.5, 0.3869], ["N", 0.0, 0.8333, 0.3869], ["N", 1.0, 0.3333, 0.3869], ["H", 0.3333, 1.0, 0.3638], ["H", 0.1667, 0.1667, 0.3638], ["H", 0.3333, 0.5, 0.3638], ["H", 0.5, 0.8333, 0.3638], ["H", 0.6667, 0.6667, 0.3638], ["H", 0.6667, 0.1667, 0.3638], ["H", 0.8333, 0.5, 0.3638], ["H", 0.0, 0.8333, 0.3638], ["H", 1.0, 0.3333, 0.3638], ["Ga", 0.0006, 0.5048, 0.9991], ["Ga", 0.1664, 0.8339, 0.9994], ["Ga", 0.0004, 0.005, 0.0004], ["Ga", 0.1671, 0.336, 0.0007], ["Ga", 0.3284, 0.6656, 0.9994], ["Ga", 0.3296, 0.1671, 0.0006], ["Ga", 0.4987, 0.5047, 0.9997], ["Ga", 0.6679, 0.8359, 0.0021], ["Ga", 0.4965, 0.0038, 0.0013], ["Ga", 0.6702, 0.3382, 0.0016], ["Ga", 0.8313, 0.668, 0.0011], ["Ga", 0.8326, 0.1671, 0.0011], ["N", 0.1657, 0.6688, 0.0149], ["N", 0.3292, 0.0009, 0.0154], ["N", 0.1659, 0.1698, 0.0156], ["N", 0.333, 0.5027, 0.015], ["N", 0.4974, 0.8343, 0.0132], ["N", 0.4992, 0.3361, 0.0131], ["N", 0.6651, 0.6674, 0.0156], ["N", 0.8335, 0.0023, 0.0159], ["N", 0.6663, 0.1685, 0.0155], ["N", 0.8358, 0.5045, 0.0155], ["N", 0.9998, 0.836, 0.0134], ["N", 0.9993, 0.3367, 0.0135], ["Ga", 0.1665, 0.6669, 0.0589], ["Ga", 0.3324, 0.9998, 0.0593], ["Ga", 0.1666, 0.1671, 0.0594], ["Ga", 0.3335, 0.5005, 0.059], ["Ga", 0.4992, 0.833, 0.0586], ["Ga", 0.4997, 0.3338, 0.0586], ["Ga", 0.6665, 0.6663, 0.0594], ["Ga", 0.8339, 0.0005, 0.0596], ["Ga", 0.6668, 0.1668, 0.0594], ["Ga", 0.8344, 0.5008, 0.0594], ["Ga", 0.0005, 0.8339, 0.0585], ["Ga", 0.0002, 0.3342, 0.0586], ["N", 0.0, 0.5, 0.0736], ["N", 0.1667, 0.8333, 0.0736], ["N", 0.0, 0.0, 0.0736], ["N", 0.1667, 0.3333, 0.0736], ["N", 0.3333, 0.6667, 0.0736], ["N", 0.3333, 0.1667, 0.0736], ["N", 0.5, 0.5, 0.0736], ["N", 0.6667, 0.8333, 0.0736], ["N", 0.5, 0.0, 0.0736], ["N", 0.6667, 0.3333, 0.0736], ["N", 0.8333, 0.6667, 0.0736], ["N", 0.8333, 0.1667, 0.0736], ["Ga", 0.0, 0.5, 0.118], ["Ga", 0.1667, 0.8333, 0.118], ["Ga", 0.0, 0.0, 0.118], ["Ga", 0.1667, 0.3333, 0.118], ["Ga", 0.3333, 0.6667, 0.118], ["Ga", 0.3333, 0.1667, 0.118], ["Ga", 0.5, 0.5, 0.118], ["Ga", 0.6667, 0.8333, 0.118], ["Ga", 0.5, 0.0, 0.118], ["Ga", 0.6667, 0.3333, 0.118], ["Ga", 0.8333, 0.6667, 0.118], ["Ga", 0.8333, 0.1667, 0.118], ["N", 0.1667, 0.6667, 0.1326], ["N", 0.3333, 1.0, 0.1326], ["N", 0.1667, 0.1667, 0.1326], ["N", 0.3333, 0.5, 0.1326], ["N", 0.5, 0.8333, 0.1326], ["N", 0.5, 0.3333, 0.1326], ["N", 0.6667, 0.6667, 0.1326], ["N", 0.8333, 1.0, 0.1326], ["N", 0.6667, 0.1667, 0.1326], ["N", 0.8333, 0.5, 0.1326], ["N", 0.0, 0.8333, 0.1326], ["N", 1.0, 0.3333, 0.1326], ["Ga", 0.1667, 0.6667, 0.177], ["Ga", 0.3333, 1.0, 0.177], ["Ga", 0.1667, 0.1667, 0.177], ["Ga", 0.3333, 0.5, 0.177], ["Ga", 0.5, 0.8333, 0.177], ["Ga", 0.5, 0.3333, 0.177], ["Ga", 0.6667, 0.6667, 0.177], ["Ga", 0.8333, 1.0, 0.177], ["Ga", 0.6667, 0.1667, 0.177], ["Ga", 0.8333, 0.5, 0.177], ["Ga", 0.0, 0.8333, 0.177], ["Ga", 1.0, 0.3333, 0.177], ["N", 0.0, 0.5, 0.1916], ["N", 0.1667, 0.8333, 0.1916], ["N", 0.0, 0.0, 0.1916], ["N", 0.1667, 0.3333, 0.1916], ["N", 0.3333, 0.6667, 0.1916], ["N", 0.3333, 0.1667, 0.1916], ["N", 0.5, 0.5, 0.1916], ["N", 0.6667, 0.8333, 0.1916], ["N", 0.5, 0.0, 0.1916], ["N", 0.6667, 0.3333, 0.1916], ["N", 0.8333, 0.6667, 0.1916], ["N", 0.8333, 0.1667, 0.1916], ["Ga", 0.0, 0.5, 0.2361], ["Ga", 0.1667, 0.8333, 0.2361], ["Ga", 0.0, 0.0, 0.2361], ["Ga", 0.1667, 0.3333, 0.2361], ["Ga", 0.3333, 0.6667, 0.2361], ["Ga", 0.3333, 0.1667, 0.2361], ["Ga", 0.5, 0.5, 0.2361], ["Ga", 0.6667, 0.8333, 0.2361], ["Ga", 0.5, 0.0, 0.2361], ["Ga", 0.6667, 0.3333, 0.2361], ["Ga", 0.8333, 0.6667, 0.2361], ["Ga", 0.8333, 0.1667, 0.2361], ["N", 0.1667, 0.6667, 0.2506], ["N", 0.3333, 1.0, 0.2506], ["N", 0.1667, 0.1667, 0.2506], ["N", 0.3333, 0.5, 0.2506], ["N", 0.5, 0.8333, 0.2506], ["N", 0.5, 0.3333, 0.2506], ["N", 0.6667, 0.6667, 0.2506], ["N", 0.8333, 1.0, 0.2506], ["N", 0.6667, 0.1667, 0.2506], ["N", 0.8333, 0.5, 0.2506], ["N", 0.0, 0.8333, 0.2506], ["N", 1.0, 0.3333, 0.2506], ["H", 0.3333, 1.0, 0.2738], ["H", 0.1667, 0.1667, 0.2738], ["H", 0.3333, 0.5, 0.2738], ["H", 0.5, 0.8333, 0.2738], ["H", 0.6667, 0.6667, 0.2738], ["H", 0.6667, 0.1667, 0.2738], ["H", 0.8333, 0.5, 0.2738], ["H", 0.0, 0.8333, 0.2738], ["H", 1.0, 0.3333, 0.2738], ["Ti", 0.1747, 0.1902, 0.9342], ["O", 0.7462, 0.309, 0.8382], ["O", 0.9797, 0.4461, 0.6794], ["O", 0.0583, 0.6626, 0.7185], ["Hf", 0.8393, 0.5158, 0.9297], ["O", 0.8258, 0.6521, 0.6794], ["O", 0.4621, 0.1042, 0.7378], ["O", 0.4797, 0.5574, 0.8459], ["Hf", 0.6626, 0.1737, 0.9364], ["Hf", 0.1379, 0.5305, 0.7114], ["Hf", 0.5058, 0.8555, 0.8876], ["O", 0.7784, 0.5977, 0.7818], ["O", 0.8496, 0.1557, 0.6784], ["Hf", 0.9101, 0.2878, 0.8251], ["Hf", 0.4334, 0.2293, 0.7695], ["O", 0.217, 0.2495, 0.8471], ["O", 0.0748, 0.6542, 0.8437], ["O", 0.6051, 0.4303, 0.8572], ["Ti", 0.3378, 0.3091, 0.7026], ["O", 0.4871, 0.3512, 0.7303], ["O", 0.0277, 0.2849, 0.788], ["O", 0.7854, 0.8221, 0.9071], ["O", 0.3652, 0.7589, 0.8531], ["O", 0.295, 0.1459, 0.9589], ["Hf", 0.021, 0.154, 0.6989], ["O", 0.9205, 0.1281, 0.849], ["O", 0.7611, 0.0833, 0.8007], ["O", 0.4959, 0.1531, 0.9099], ["O", 0.2507, 0.5438, 0.818], ["O", 0.4892, 0.0412, 0.9607], ["O", 0.5096, 0.1157, 0.7924], ["O", 0.9906, 0.2997, 0.7254], ["Hf", 0.3562, 0.9786, 0.7033], ["O", 0.1854, 0.8505, 0.6746], ["O", 0.6402, 0.8298, 0.8566], ["O", 0.6237, 0.6349, 0.7292], ["O", 0.648, 0.8755, 0.7492], ["O", 0.2927, 0.3327, 0.9093], ["O", 0.2921, 0.6366, 0.958], ["Hf", 0.5442, 0.9922, 0.7613], ["O", 0.1159, 0.5431, 0.758], ["Ti", 0.6715, 0.6817, 0.9365], ["Hf", 0.9546, 0.5995, 0.7615], ["Hf", 0.4602, 0.704, 0.8172], ["O", 0.9488, 0.0308, 0.735], ["O", 0.9031, 0.9549, 0.7862], ["O", 0.7073, 0.3502, 0.9605], ["Ti", 0.0329, 0.7868, 0.8319], ["O", 0.7013, 0.8384, 0.9606], ["O", 0.3032, 0.6514, 0.683], ["O", 0.5952, 0.7831, 0.6805], ["Ti", 0.1766, 0.578, 0.8557], ["O", 0.893, 0.4566, 0.7971], ["O", 0.1715, 0.9477, 0.7264], ["Hf", 0.486, 0.7132, 0.7177], ["O", 0.2179, 0.5719, 0.901], ["O", 0.5018, 0.5439, 0.9579], ["O", 0.1864, 0.8336, 0.9572], ["Hf", 0.8058, 0.2899, 0.7051], ["O", 0.0541, 0.7923, 0.7895], ["Hf", 0.0836, 0.0916, 0.8692], ["Hf", 0.4085, 0.3553, 0.8319], ["O", 0.5128, 0.6747, 0.9074], ["O", 0.8026, 0.6473, 0.9591], ["O", 0.1914, 0.342, 0.9589], ["O", 0.1996, 0.9271, 0.8435], ["O", 0.3366, 0.8461, 0.911], ["O", 0.9982, 0.9762, 0.6778], ["O", 0.9132, 0.7724, 0.7409], ["Hf", 0.3962, 0.9909, 0.8282], ["O", 0.4102, 0.8506, 0.729], ["O", 0.3363, 0.3506, 0.7884], ["O", 0.0032, 0.0386, 0.9593], ["O", 0.5681, 0.3734, 0.8001], ["O", 0.8012, 0.4494, 0.7311], ["O", 0.6933, 0.5602, 0.9079], ["Hf", 0.08, 0.9695, 0.7628], ["O", 0.4295, 0.6385, 0.7737], ["O", 0.9544, 0.9109, 0.8462], ["O", 0.7618, 0.3346, 0.9043], ["O", 0.2013, 0.2088, 0.7292], ["Hf", 0.6687, 0.6432, 0.8685], ["O", 0.5109, 0.0271, 0.6762], ["Hf", 0.8373, 0.0016, 0.9313], ["O", 0.8221, 0.6454, 0.8415], ["Hf", 0.3332, 0.5133, 0.9288], ["O", 0.8095, 0.1441, 0.9592], ["O", 0.4986, 0.466, 0.6788], ["O", 0.6804, 0.3394, 0.6796], ["Hf", 0.3167, 0.0068, 0.93], ["O", 0.4515, 0.8723, 0.7996], ["Hf", 0.8827, 0.1311, 0.7626], ["Ti", 0.7467, 0.4754, 0.8161], ["O", 0.5386, 0.0323, 0.8605], ["O", 0.3031, 0.501, 0.727], ["Hf", 0.5992, 0.2481, 0.8704], ["O", 0.7295, 0.1531, 0.7414], ["O", 0.2511, 0.0784, 0.7855], ["O", 0.0393, 0.4017, 0.8565], ["O", 0.4245, 0.1808, 0.8445], ["Hf", 0.8031, 0.9481, 0.8269], ["Hf", 0.0118, 0.804, 0.6992], ["Hf", 0.7367, 0.7547, 0.7642], ["O", 0.0042, 0.5353, 0.9574], ["Hf", 0.243, 0.4624, 0.774], ["O", 0.1872, 0.3132, 0.6769], ["Hf", 0.6637, 0.4954, 0.7066], ["Ti", 0.1661, 0.6767, 0.9303], ["O", 0.67, 0.0134, 0.9115], ["O", 0.0181, 0.6515, 0.9082], ["O", 0.0099, 0.139, 0.9072], ["O", 0.3379, 0.1622, 0.6807], ["O", 0.6652, 0.755, 0.8058], ["O", 0.1868, 0.0499, 0.905]]}, "structure_after_r2scan": {"lattice_angstrom": [[9.567, 5.524, 0.0], [-9.567, 5.524, 0.0], [0.0, 0.0, 44.009]], "sites_fractional": [["Ga", 0.999, 0.4923, 0.6381], ["Ga", 0.1717, 0.8318, 0.6341], ["Ga", 0.9991, 0.993, 0.6359], ["Ga", 0.1734, 0.3321, 0.635], ["Ga", 0.3332, 0.6668, 0.6408], ["Ga", 0.3349, 0.1608, 0.6375], ["Ga", 0.5023, 0.4965, 0.6373], ["Ga", 0.6578, 0.8247, 0.6412], ["Ga", 0.5039, 0.9998, 0.6364], ["Ga", 0.667, 0.3288, 0.6377], ["Ga", 0.832, 0.661, 0.6368], ["Ga", 0.8361, 0.1605, 0.6366], ["N", 0.1653, 0.6597, 0.6235], ["N", 0.3369, 0.9995, 0.6214], ["N", 0.1678, 0.1608, 0.6223], ["N", 0.3383, 0.5029, 0.6236], ["N", 0.4972, 0.8293, 0.6234], ["N", 0.5009, 0.3287, 0.6228], ["N", 0.6672, 0.6645, 0.6237], ["N", 0.8284, 0.9894, 0.6238], ["N", 0.6726, 0.1666, 0.6227], ["N", 0.8346, 0.4959, 0.6232], ["N", 0.9995, 0.827, 0.6224], ["N", 0.0036, 0.3289, 0.6225], ["Ga", 0.1669, 0.6648, 0.5789], ["Ga", 0.3345, 0.0009, 0.5778], ["Ga", 0.1672, 0.1658, 0.5782], ["Ga", 0.3347, 0.5018, 0.579], ["Ga", 0.4995, 0.8323, 0.5793], ["Ga", 0.5002, 0.3327, 0.5786], ["Ga", 0.6667, 0.6672, 0.5791], ["Ga", 0.8315, 0.9977, 0.5791], ["Ga", 0.6674, 0.167, 0.5785], ["Ga", 0.8337, 0.4995, 0.5788], ["Ga", 0.9995, 0.8323, 0.5781], ["Ga", 0.0003, 0.3329, 0.5784], ["N", 0.0, 0.5, 0.564], ["N", 0.1667, 0.8333, 0.564], ["N", 0.0, 0.0, 0.564], ["N", 0.1667, 0.3333, 0.564], ["N", 0.3333, 0.6667, 0.564], ["N", 0.3333, 0.1667, 0.564], ["N", 0.5, 0.5, 0.564], ["N", 0.6667, 0.8333, 0.564], ["N", 0.5, 0.0, 0.564], ["N", 0.6667, 0.3333, 0.564], ["N", 0.8333, 0.6667, 0.564], ["N", 0.8333, 0.1667, 0.564], ["Ga", 0.0, 0.5, 0.5195], ["Ga", 0.1667, 0.8333, 0.5195], ["Ga", 0.0, 0.0, 0.5195], ["Ga", 0.1667, 0.3333, 0.5195], ["Ga", 0.3333, 0.6667, 0.5195], ["Ga", 0.3333, 0.1667, 0.5195], ["Ga", 0.5, 0.5, 0.5195], ["Ga", 0.6667, 0.8333, 0.5195], ["Ga", 0.5, 0.0, 0.5195], ["Ga", 0.6667, 0.3333, 0.5195], ["Ga", 0.8333, 0.6667, 0.5195], ["Ga", 0.8333, 0.1667, 0.5195], ["N", 0.1667, 0.6667, 0.505], ["N", 0.3333, 1.0, 0.505], ["N", 0.1667, 0.1667, 0.505], ["N", 0.3333, 0.5, 0.505], ["N", 0.5, 0.8333, 0.505], ["N", 0.5, 0.3333, 0.505], ["N", 0.6667, 0.6667, 0.505], ["N", 0.8333, 1.0, 0.505], ["N", 0.6667, 0.1667, 0.505], ["N", 0.8333, 0.5, 0.505], ["N", 0.0, 0.8333, 0.505], ["N", 1.0, 0.3333, 0.505], ["Ga", 0.1667, 0.6667, 0.4605], ["Ga", 0.3333, 1.0, 0.4605], ["Ga", 0.1667, 0.1667, 0.4605], ["Ga", 0.3333, 0.5, 0.4605], ["Ga", 0.5, 0.8333, 0.4605], ["Ga", 0.5, 0.3333, 0.4605], ["Ga", 0.6667, 0.6667, 0.4605], ["Ga", 0.8333, 1.0, 0.4605], ["Ga", 0.6667, 0.1667, 0.4605], ["Ga", 0.8333, 0.5, 0.4605], ["Ga", 0.0, 0.8333, 0.4605], ["Ga", 1.0, 0.3333, 0.4605], ["N", 0.0, 0.5, 0.446], ["N", 0.1667, 0.8333, 0.446], ["N", 0.0, 0.0, 0.446], ["N", 0.1667, 0.3333, 0.446], ["N", 0.3333, 0.6667, 0.446], ["N", 0.3333, 0.1667, 0.446], ["N", 0.5, 0.5, 0.446], ["N", 0.6667, 0.8333, 0.446], ["N", 0.5, 0.0, 0.446], ["N", 0.6667, 0.3333, 0.446], ["N", 0.8333, 0.6667, 0.446], ["N", 0.8333, 0.1667, 0.446], ["Ga", 0.0, 0.5, 0.4015], ["Ga", 0.1667, 0.8333, 0.4015], ["Ga", 0.0, 0.0, 0.4015], ["Ga", 0.1667, 0.3333, 0.4015], ["Ga", 0.3333, 0.6667, 0.4015], ["Ga", 0.3333, 0.1667, 0.4015], ["Ga", 0.5, 0.5, 0.4015], ["Ga", 0.6667, 0.8333, 0.4015], ["Ga", 0.5, 0.0, 0.4015], ["Ga", 0.6667, 0.3333, 0.4015], ["Ga", 0.8333, 0.6667, 0.4015], ["Ga", 0.8333, 0.1667, 0.4015], ["N", 0.1667, 0.6667, 0.3869], ["N", 0.3333, 1.0, 0.3869], ["N", 0.1667, 0.1667, 0.3869], ["N", 0.3333, 0.5, 0.3869], ["N", 0.5, 0.8333, 0.3869], ["N", 0.5, 0.3333, 0.3869], ["N", 0.6667, 0.6667, 0.3869], ["N", 0.8333, 1.0, 0.3869], ["N", 0.6667, 0.1667, 0.3869], ["N", 0.8333, 0.5, 0.3869], ["N", 0.0, 0.8333, 0.3869], ["N", 1.0, 0.3333, 0.3869], ["H", 0.3333, 1.0, 0.3638], ["H", 0.1667, 0.1667, 0.3638], ["H", 0.3333, 0.5, 0.3638], ["H", 0.5, 0.8333, 0.3638], ["H", 0.6667, 0.6667, 0.3638], ["H", 0.6667, 0.1667, 0.3638], ["H", 0.8333, 0.5, 0.3638], ["H", 0.0, 0.8333, 0.3638], ["H", 1.0, 0.3333, 0.3638], ["Ga", 0.0, 0.5069, 0.9989], ["Ga", 0.1661, 0.8354, 0.9996], ["Ga", 0.0007, 0.0074, 0.9997], ["Ga", 0.167, 0.3372, 0.0002], ["Ga", 0.3275, 0.6668, 0.9996], ["Ga", 0.3294, 0.1689, 0.0004], ["Ga", 0.4991, 0.5069, 0.9996], ["Ga", 0.6692, 0.838, 0.0015], ["Ga", 0.4974, 0.0058, 0.0012], ["Ga", 0.6705, 0.3402, 0.0014], ["Ga", 0.83, 0.6692, 0.0002], ["Ga", 0.8331, 0.169, 0.0006], ["N", 0.165, 0.6704, 0.0151], ["N", 0.3298, 0.0028, 0.0152], ["N", 0.166, 0.1714, 0.0155], ["N", 0.3329, 0.5039, 0.0149], ["N", 0.4981, 0.8359, 0.013], ["N", 0.4995, 0.3379, 0.013], ["N", 0.6652, 0.6696, 0.0154], ["N", 0.834, 0.0044, 0.0156], ["N", 0.6671, 0.1707, 0.0153], ["N", 0.8356, 0.5067, 0.0154], ["N", 0.9989, 0.8376, 0.013], ["N", 0.9996, 0.3388, 0.0133], ["Ga", 0.1662, 0.667, 0.0589], ["Ga", 0.3324, 0.0001, 0.0591], ["Ga", 0.1664, 0.1673, 0.0592], ["Ga", 0.3334, 0.5005, 0.0589], ["Ga", 0.4994, 0.8333, 0.0584], ["Ga", 0.4997, 0.3341, 0.0584], ["Ga", 0.6665, 0.6666, 0.0592], ["Ga", 0.8339, 0.0008, 0.0593], ["Ga", 0.667, 0.1671, 0.0592], ["Ga", 0.8344, 0.5013, 0.0591], ["Ga", 0.0, 0.834, 0.0582], ["Ga", 0.0002, 0.3345, 0.0583], ["N", 0.0, 0.5, 0.0736], ["N", 0.1667, 0.8333, 0.0736], ["N", 0.0, 0.0, 0.0736], ["N", 0.1667, 0.3333, 0.0736], ["N", 0.3333, 0.6667, 0.0736], ["N", 0.3333, 0.1667, 0.0736], ["N", 0.5, 0.5, 0.0736], ["N", 0.6667, 0.8333, 0.0736], ["N", 0.5, 0.0, 0.0736], ["N", 0.6667, 0.3333, 0.0736], ["N", 0.8333, 0.6667, 0.0736], ["N", 0.8333, 0.1667, 0.0736], ["Ga", 0.0, 0.5, 0.118], ["Ga", 0.1667, 0.8333, 0.118], ["Ga", 0.0, 0.0, 0.118], ["Ga", 0.1667, 0.3333, 0.118], ["Ga", 0.3333, 0.6667, 0.118], ["Ga", 0.3333, 0.1667, 0.118], ["Ga", 0.5, 0.5, 0.118], ["Ga", 0.6667, 0.8333, 0.118], ["Ga", 0.5, 0.0, 0.118], ["Ga", 0.6667, 0.3333, 0.118], ["Ga", 0.8333, 0.6667, 0.118], ["Ga", 0.8333, 0.1667, 0.118], ["N", 0.1667, 0.6667, 0.1326], ["N", 0.3333, 1.0, 0.1326], ["N", 0.1667, 0.1667, 0.1326], ["N", 0.3333, 0.5, 0.1326], ["N", 0.5, 0.8333, 0.1326], ["N", 0.5, 0.3333, 0.1326], ["N", 0.6667, 0.6667, 0.1326], ["N", 0.8333, 1.0, 0.1326], ["N", 0.6667, 0.1667, 0.1326], ["N", 0.8333, 0.5, 0.1326], ["N", 0.0, 0.8333, 0.1326], ["N", 1.0, 0.3333, 0.1326], ["Ga", 0.1667, 0.6667, 0.177], ["Ga", 0.3333, 1.0, 0.177], ["Ga", 0.1667, 0.1667, 0.177], ["Ga", 0.3333, 0.5, 0.177], ["Ga", 0.5, 0.8333, 0.177], ["Ga", 0.5, 0.3333, 0.177], ["Ga", 0.6667, 0.6667, 0.177], ["Ga", 0.8333, 1.0, 0.177], ["Ga", 0.6667, 0.1667, 0.177], ["Ga", 0.8333, 0.5, 0.177], ["Ga", 0.0, 0.8333, 0.177], ["Ga", 1.0, 0.3333, 0.177], ["N", 0.0, 0.5, 0.1916], ["N", 0.1667, 0.8333, 0.1916], ["N", 0.0, 0.0, 0.1916], ["N", 0.1667, 0.3333, 0.1916], ["N", 0.3333, 0.6667, 0.1916], ["N", 0.3333, 0.1667, 0.1916], ["N", 0.5, 0.5, 0.1916], ["N", 0.6667, 0.8333, 0.1916], ["N", 0.5, 0.0, 0.1916], ["N", 0.6667, 0.3333, 0.1916], ["N", 0.8333, 0.6667, 0.1916], ["N", 0.8333, 0.1667, 0.1916], ["Ga", 0.0, 0.5, 0.2361], ["Ga", 0.1667, 0.8333, 0.2361], ["Ga", 0.0, 0.0, 0.2361], ["Ga", 0.1667, 0.3333, 0.2361], ["Ga", 0.3333, 0.6667, 0.2361], ["Ga", 0.3333, 0.1667, 0.2361], ["Ga", 0.5, 0.5, 0.2361], ["Ga", 0.6667, 0.8333, 0.2361], ["Ga", 0.5, 0.0, 0.2361], ["Ga", 0.6667, 0.3333, 0.2361], ["Ga", 0.8333, 0.6667, 0.2361], ["Ga", 0.8333, 0.1667, 0.2361], ["N", 0.1667, 0.6667, 0.2506], ["N", 0.3333, 1.0, 0.2506], ["N", 0.1667, 0.1667, 0.2506], ["N", 0.3333, 0.5, 0.2506], ["N", 0.5, 0.8333, 0.2506], ["N", 0.5, 0.3333, 0.2506], ["N", 0.6667, 0.6667, 0.2506], ["N", 0.8333, 1.0, 0.2506], ["N", 0.6667, 0.1667, 0.2506], ["N", 0.8333, 0.5, 0.2506], ["N", 0.0, 0.8333, 0.2506], ["N", 1.0, 0.3333, 0.2506], ["H", 0.3333, 1.0, 0.2738], ["H", 0.1667, 0.1667, 0.2738], ["H", 0.3333, 0.5, 0.2738], ["H", 0.5, 0.8333, 0.2738], ["H", 0.6667, 0.6667, 0.2738], ["H", 0.6667, 0.1667, 0.2738], ["H", 0.8333, 0.5, 0.2738], ["H", 0.0, 0.8333, 0.2738], ["H", 1.0, 0.3333, 0.2738], ["Ti", 0.1765, 0.1926, 0.9329], ["O", 0.7397, 0.297, 0.837], ["O", 0.9906, 0.4563, 0.68], ["O", 0.0681, 0.6765, 0.7204], ["Hf", 0.8355, 0.521, 0.9291], ["O", 0.8339, 0.6588, 0.6798], ["O", 0.4634, 0.1015, 0.7388], ["O", 0.4899, 0.5645, 0.8479], ["Hf", 0.6654, 0.1794, 0.9359], ["Hf", 0.147, 0.5455, 0.7122], ["Hf", 0.5041, 0.8634, 0.8884], ["O", 0.7808, 0.5945, 0.7821], ["O", 0.8606, 0.1639, 0.6786], ["Hf", 0.9132, 0.2907, 0.8247], ["Hf", 0.4332, 0.2321, 0.7693], ["O", 0.2199, 0.2496, 0.8483], ["O", 0.1035, 0.6792, 0.8436], ["O", 0.6137, 0.4334, 0.8554], ["Ti", 0.3518, 0.3098, 0.7012], ["O", 0.4989, 0.3525, 0.7298], ["O", 0.0285, 0.2862, 0.7877], ["O", 0.7807, 0.8271, 0.9059], ["O", 0.3659, 0.7441, 0.8564], ["O", 0.2961, 0.1486, 0.9589], ["Hf", 0.0354, 0.1669, 0.7001], ["O", 0.9336, 0.1331, 0.8464], ["O", 0.7551, 0.0816, 0.7995], ["O", 0.4968, 0.1533, 0.9096], ["O", 0.2551, 0.5392, 0.8197], ["O", 0.4932, 0.0441, 0.9606], ["O", 0.5147, 0.1239, 0.793], ["O", 0.9984, 0.3065, 0.7256], ["Hf", 0.3571, 0.9706, 0.7053], ["O", 0.1846, 0.8545, 0.6754], ["O", 0.636, 0.8404, 0.8564], ["O", 0.6295, 0.6367, 0.7301], ["O", 0.6537, 0.8759, 0.751], ["O", 0.2981, 0.339, 0.9097], ["O", 0.2864, 0.6366, 0.9587], ["Hf", 0.5499, 0.9963, 0.7638], ["O", 0.1205, 0.5474, 0.7593], ["Ti", 0.665, 0.6863, 0.9352], ["Hf", 0.9601, 0.6011, 0.7628], ["Hf", 0.4639, 0.7084, 0.8197], ["O", 0.9707, 0.0447, 0.7365], ["O", 0.903, 0.9541, 0.7872], ["O", 0.7076, 0.3537, 0.9603], ["Ti", 0.0273, 0.7824, 0.8335], ["O", 0.7054, 0.844, 0.9601], ["O", 0.3091, 0.6628, 0.6828], ["O", 0.6056, 0.7894, 0.6811], ["Ti", 0.1806, 0.5774, 0.8573], ["O", 0.8982, 0.4572, 0.7982], ["O", 0.1756, 0.9574, 0.7278], ["Hf", 0.4975, 0.7204, 0.7185], ["O", 0.2094, 0.5674, 0.9022], ["O", 0.5007, 0.5462, 0.958], ["O", 0.1857, 0.8359, 0.9576], ["Hf", 0.8145, 0.2946, 0.7058], ["O", 0.0553, 0.7917, 0.7912], ["Hf", 0.0909, 0.0774, 0.8673], ["Hf", 0.4098, 0.363, 0.8324], ["O", 0.5081, 0.6871, 0.9102], ["O", 0.7963, 0.6477, 0.9585], ["O", 0.1892, 0.3423, 0.9586], ["O", 0.1785, 0.9519, 0.8448], ["O", 0.3319, 0.8458, 0.9115], ["O", 0.0042, 0.9853, 0.6783], ["O", 0.9159, 0.7782, 0.7424], ["Hf", 0.3804, 0.0024, 0.8259], ["O", 0.4159, 0.8502, 0.7312], ["O", 0.332, 0.3452, 0.7886], ["O", 0.0041, 0.0428, 0.9588], ["O", 0.5659, 0.3756, 0.7994], ["O", 0.8122, 0.4553, 0.7314], ["O", 0.6967, 0.5714, 0.906], ["Hf", 0.0812, 0.9662, 0.7652], ["O", 0.4405, 0.6377, 0.7766], ["O", 0.9222, 0.8863, 0.8497], ["O", 0.7587, 0.3397, 0.9036], ["O", 0.2194, 0.2273, 0.7292], ["Hf", 0.6898, 0.6618, 0.8661], ["O", 0.5071, 0.0209, 0.677], ["Hf", 0.8406, 0.0072, 0.9303], ["O", 0.8339, 0.6345, 0.8414], ["Hf", 0.3312, 0.516, 0.9296], ["O", 0.8121, 0.1487, 0.9587], ["O", 0.5099, 0.4717, 0.6789], ["O", 0.6888, 0.3432, 0.6799], ["Hf", 0.3199, 0.0097, 0.9308], ["O", 0.4435, 0.8734, 0.8014], ["Hf", 0.8857, 0.131, 0.7627], ["Ti", 0.7441, 0.4666, 0.8163], ["O", 0.5166, 0.0272, 0.8593], ["O", 0.3121, 0.5197, 0.7282], ["Hf", 0.5975, 0.2475, 0.8699], ["O", 0.734, 0.1531, 0.7409], ["O", 0.2584, 0.0694, 0.7876], ["O", 0.0273, 0.4096, 0.8572], ["O", 0.4227, 0.1883, 0.8441], ["Hf", 0.8, 0.9528, 0.8275], ["Hf", 0.015, 0.8152, 0.7006], ["Hf", 0.736, 0.7491, 0.7668], ["O", 0.0003, 0.5393, 0.9573], ["Hf", 0.2498, 0.468, 0.7748], ["O", 0.2, 0.3189, 0.6766], ["Hf", 0.6737, 0.5011, 0.7074], ["Ti", 0.1613, 0.6777, 0.9309], ["O", 0.6767, 0.0249, 0.91], ["O", 0.0151, 0.656, 0.9081], ["O", 0.0144, 0.1312, 0.9051], ["O", 0.3435, 0.1611, 0.6803], ["O", 0.6716, 0.7489, 0.8094], ["O", 0.1942, 0.0529, 0.9049]]}, "definitions": "The barrier for holes is the channel's valence edge less the insulator's, and that for electrons is the insulator's conduction edge less the channel's. By our own rule, the glass's valence edge passes over one filled level for every 20 anions, which in oxides usually puts it 0.2 to 0.7 eV under the highest, and with nitrogen can put it further. Its conduction edge passes over up to as many empty levels that are spread over fewer than ten atoms.", "run_times": ["r²SCAN and HSE06 on the channel's crystal (4 atoms): 11 s on 16 vCPUs (Intel Xeon).", "melt, quench and vibrations of the glass with PET-MAD, 6 runs (105 atoms): 1,038 to 2,885 s each on 4 vCPUs (AMD EPYC, Intel Xeon).", "r²SCAN relaxation of the glass in the DFT code, 6 runs (105 atoms): 262 to 854 s each on 16 vCPUs (AMD EPYC, Intel Xeon).", "levels of the glass in the DFT code, once with HSE06 and twice with dielectric-dependent PBE0, 6 runs (105 atoms): 416 to 771 s each on 16 vCPUs (AMD EPYC, Intel Xeon).", "melt and quench of the insulator on the channel with PET-MAD, 10 runs (282 atoms): 707 to 2,225 s each on 16 vCPUs (AMD EPYC, Intel Xeon).", "r²SCAN relaxation of the stack in the DFT code, 10 runs (372 atoms): 356 to 1,303 s each on 16 vCPUs (AMD EPYC, Intel Xeon)."]}